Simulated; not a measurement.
{"property": "charge levels of a point defect", "host": "zircon, ZrSiO₄", "formula": "ZrSiO4", "space_group": "I4_1/amd", "defect": "N on a site of O", "symbol": "N_O", "method": "The defects' values and the gaps are calculated by DFT, and not measured. The main ones are the hybrid HSE06's, with PBE0's and r²SCAN's beside them where those were obtained. The program is the DFT code, a plane-wave PAW code, at 420 eV, with one mean-value k-point in each supercell. In every functional the cell is held at r²SCAN's lattice, and the host's sites and the distances between them are r²SCAN's. At each charge r²SCAN relaxed many starts in the small cell (sites, bonds made or broken, spins and random moves), and the best of those in the main cell. HSE06 then relaxed the best few at the charges that might be stable, with further starts where a carrier might settle on one atom. PBE0, whose gap is wider, relaxed HSE06's lowest states again. Charged cells have Kumagai and Oba's correction (Phys. Rev. B 89, 195205), by our own code, with the static permittivity. Band edges are the perfect crystal's in the same functional, a hybrid's from a coarse mesh plus r²SCAN's change to a fine one, and they aren't shifted to the measured gap. As a check of the size, r²SCAN's lowest structures were relaxed again in the large cell. There is no spin–orbit coupling, dispersion term or vibrational energy. Each run's spin is collinear and fixed. Open shells with no net spin were tried only on dangling bonds in a covalent crystal, or where some moments had turned over by themselves. Holes on separate anions were mostly tried only with parallel spins, so their net spin is undecided.", "known_error": "Against 60 measured levels of pairs, most of them in Si and none a deep one in an oxide, this method's HSE06 missed by 0.09 eV on average and by at most 0.42, so close levels or spins may be in the wrong order, and 14 of the 60 came out metastable or at or beyond a band's edge. Against 18 measured binding energies HSE06 missed by 0.21 eV on average and by at most 0.74, nearly always binding too strongly. Other functionals' values weren't checked against measurements. Levels in wide-gap oxides and nitrides are probably less sure, since they move with the share of exact exchange. The large cell moved about 95% of r²SCAN's levels and bindings by 0.09 eV or less, though it tends to move a layered host's further. Searching 61 defects again, with three times the random moves, found a lower state in HSE06 for 5 of them, by 0.2 to 0.5 eV, and at 7 of 183 stable charges.", "definitions": "Each charge has the lowest sites, shape and spin that were found for it, so a level may join states on unlike sites. Levels are thermodynamic. Stable charges, structures and unlabelled values are HSE06's. A level at or just beyond an edge is of a localised state, and may lie inside the real gap, above all where HSE06's is too narrow. Another functional's values are for the same charges, from its own valence band, and may lie outside its own gap. They're left out where no such state was obtained in it, or its lowest isn't counted. A state isn't counted if a carrier has over 30% of its weight spread on the far half of the atoms, so shallow, hydrogen-like levels are missing, and such a donor or acceptor shows as charged across the gap. Nor is one in which the host breaks down at an extreme charge, by joining its anions with more holes than the parts bring or by further atoms leaving their sites, though most that have a milder charge's shape do count, as do most pairs with v_O at +2. Such states weren't searched in full. A state's energy is its cell's less the perfect cell's, with its electrons exchanged at the valence band's top and no reservoir for its atoms. Its nearest atoms are in Å from its middle. An atom's moment is the spin in its share of the cell, which can be a neighbour's dangling bond's. A small v is a vacancy.", "notes_with_values_in_HSE06_unless_they_name_another_method": ["Some of these results are doubtful; see the notes after them."], "band_gap_eV": {"HSE06": 6.45, "PBE0": 7.23, "r2SCAN": 5.24}, "stable_charges_in_HSE06": [5, 4, 2, 1, 0, -1], "charge_transition_levels": [{"transition": "(+5/+4)", "above_valence_band_eV": {"HSE06": 0.81, "PBE0": 1.18, "r2SCAN": -0.11, "r2SCAN_in_the_large_cell": 0.06}, "below_conduction_band_in_HSE06_eV": 5.65}, {"transition": "(+4/+2)", "above_valence_band_eV": {"HSE06": 1.07, "PBE0": 1.46, "r2SCAN": 0.14, "r2SCAN_in_the_large_cell": 0.1}, "below_conduction_band_in_HSE06_eV": 5.38}, {"transition": "(+2/+1)", "above_valence_band_eV": {"HSE06": 1.16, "PBE0": 1.56, "r2SCAN": 0.26, "r2SCAN_in_the_large_cell": 0.26}, "below_conduction_band_in_HSE06_eV": 5.29}, {"transition": "(+1/0)", "above_valence_band_eV": {"HSE06": 1.46, "PBE0": 1.84, "r2SCAN": 0.57, "r2SCAN_in_the_large_cell": 0.56}, "below_conduction_band_in_HSE06_eV": 4.99}, {"transition": "(0/-1)", "above_valence_band_eV": {"HSE06": 2.47, "PBE0": 2.87, "r2SCAN": 1.69, "r2SCAN_in_the_large_cell": 1.69}, "below_conduction_band_in_HSE06_eV": 3.98}], "levels_of_metastable_charges_between": [{"transition": "(+4/+3)", "above_valence_band_eV": {"HSE06": 1.41, "PBE0": 1.79, "r2SCAN": 0.41, "r2SCAN_in_the_large_cell": 0.34}, "below_conduction_band_in_HSE06_eV": 5.04}, {"transition": "(+3/+2)", "above_valence_band_eV": {"HSE06": 0.74, "PBE0": 1.13, "r2SCAN": -0.13, "r2SCAN_in_the_large_cell": -0.13}, "below_conduction_band_in_HSE06_eV": 5.71}], "states": [{"method": "HSE06", "charge": 5, "stable_for_fermi_levels_eV": [0.0, 0.81], "net_spin_μB": 0, "structure": "One N lies between the sites, with 2 O at 1.20 to 1.30 Å. A 3-fold site of O is empty, 1.91 Å from the N. Of the host's other atoms, these have drawn together: Si–O from 3.31 to 1.68 Å and Si–O from 3.31 to 1.74 Å. Of the host's other atoms, these have drawn apart: O–Si from 1.62 to 2.56 Å, O–Zr from 2.28 to 3.28 Å and O–Zr from 2.28 to 3.13 Å.", "energy_eV": {"HSE06": 180.614}, "of_which_Kumagai_Oba_correction_eV": 2.885, "nearest_atoms": ["N -0.95 0.04 0.10", "O -2.00 -0.14 -0.46", "O -1.01 1.04 0.92", "O 0.92 -0.88 2.08", "Zr 0.95 -2.35 0.31", "Zr 1.13 1.30 1.93", "O -1.14 -2.31 0.76", "O 0.99 2.42 -0.18", "Si 0.95 1.92 -1.70", "O -0.36 1.12 -2.19", "Si -2.55 2.03 0.78", "O 2.16 1.01 -2.24", "O 2.12 -2.09 -1.55", "O 3.04 1.14 1.37", "O -0.28 -2.15 -1.55", "O -2.43 2.50 -0.71", "O -2.19 2.93 2.15", "O 0.99 3.00 -3.06"], "next_state_found": {"method": "HSE06", "higher_by_eV": {"HSE06": 0.08}, "net_spin_μB": 0, "structure": "One N lies between the sites, with 2 O at 1.21 to 1.30 Å and 1 Zr at 2.93 Å. A 3-fold site of O is empty, 1.76 Å from the N. Of the host's other atoms, these have drawn together: Si–O from 3.31 to 1.73 Å and O–Si from 3.31 to 1.68 Å. Of the host's other atoms, these have drawn apart: O–Si from 1.62 to 2.74 Å, O–Zr from 2.28 to 3.27 Å and O–Zr from 2.28 to 3.11 Å."}}, {"method": "HSE06", "charge": 4, "stable_for_fermi_levels_eV": [0.81, 1.07], "net_spin_μB": 1, "structure": "One N lies between the sites, with 2 O at 1.35 to 1.38 Å. A 3-fold site of O is empty, 1.60 Å from the N. Of the host's other atoms, these have drawn together: Si–O from 3.31 to 1.68 Å. Of the host's other atoms, these have drawn apart: O–Zr from 2.28 to 3.31 Å. Its largest moments, in μB, are 0.71 on N and 0.13 on O.", "energy_eV": {"HSE06": 181.42}, "of_which_Kumagai_Oba_correction_eV": 1.92, "nearest_atoms": ["N 0.72 0.08 0.34", "O 0.57 0.91 1.39", "O 2.09 -0.05 0.18", "Zr -0.72 -2.37 -0.74", "O -0.70 -0.93 -2.52", "O -0.79 2.37 -0.31", "Zr -0.76 1.25 -2.40", "Si 2.53 1.32 -0.87", "Si -0.87 1.90 1.19", "O 0.51 -2.29 1.17", "O 1.31 1.31 -1.90", "O -1.96 0.96 1.83", "O -1.89 -2.11 1.12", "O -2.76 1.09 -1.80", "O 1.35 -2.26 -1.16", "O 2.62 2.34 0.36", "O -0.54 2.85 2.54"], "next_state_found": {"method": "HSE06", "higher_by_eV": {"HSE06": 0.41}, "net_spin_μB": 1, "structure": "One N lies between the sites, with 2 O at 1.30 to 1.42 Å and 2 Zr at 2.91 to 2.95 Å. A 3-fold site of O is empty, 1.71 Å from the N. Of the host's other atoms, these have drawn together: Si–O from 3.31 to 1.71 Å and Si–O from 3.31 to 1.75 Å. Of the host's other atoms, these have drawn apart: O–Si from 1.62 to 2.48 Å, O–Zr from 2.28 to 3.31 Å and O–Zr from 2.28 to 3.12 Å. Its largest moments, in μB, are 0.68 on N and 0.16 on O."}}, {"method": "HSE06", "charge": 3, "stable_for_fermi_levels_eV": null, "net_spin_μB": 2, "structure": "One N lies 0.81 Å from a 3-fold site of O, with 1 O at 1.28 Å and 2 Zr at 2.55 to 2.89 Å. Of the host's other atoms, these have drawn together: Si–O from 3.31 to 1.67 Å. Of the host's other atoms, these have drawn apart: O–Zr from 2.28 to 3.36 Å. Its largest moments, in μB, are 1.48 on N and 0.32 on O.", "energy_eV": {"HSE06": 182.827}, "of_which_Kumagai_Oba_correction_eV": 1.124}, {"method": "HSE06", "charge": 2, "stable_for_fermi_levels_eV": [1.07, 1.16], "net_spin_μB": 1, "structure": "One N lies 0.91 Å from a 3-fold site of O, with 1 O at 1.39 Å, 1 Si at 1.84 Å and 1 Zr at 2.21 Å. Its largest moments, in μB, are 0.79 on N.", "energy_eV": {"HSE06": 183.568}, "of_which_Kumagai_Oba_correction_eV": 0.5, "nearest_atoms": ["N 0.00 0.00 0.00", "O 0.60 -0.95 0.82", "Si -0.32 1.70 0.61", "Zr -0.51 -1.79 -1.19", "O -1.69 -1.65 0.83", "Si -0.62 -1.49 2.01", "O 0.85 1.86 1.66", "O 1.66 -1.64 -1.42", "O -0.39 2.62 -0.69", "O -1.61 1.68 1.55", "O 2.88 0.51 0.02", "O -0.43 -0.37 -2.92"], "next_state_found": {"method": "HSE06", "higher_by_eV": {"HSE06": 0.19}, "net_spin_μB": 1, "structure": "One N lies 0.66 Å from a 3-fold site of O, with 1 O at 1.39 Å, 1 Si at 1.82 Å and 2 Zr at 2.41 to 2.55 Å. Of the host's other atoms, these have drawn apart: O–Zr from 2.28 to 3.32 Å. Its largest moments, in μB, are 0.72 on N and 0.11 on O."}}, {"method": "HSE06", "charge": 1, "stable_for_fermi_levels_eV": [1.16, 1.46], "net_spin_μB": 0, "structure": "One N lies 0.52 Å from a 3-fold site of O, with 1 O at 1.50 Å, 1 Si at 1.76 Å and 2 Zr at 2.27 to 2.31 Å. Of the host's other atoms, these have drawn apart: O–Zr from 2.28 to 3.23 Å.", "energy_eV": {"HSE06": 184.733}, "of_which_Kumagai_Oba_correction_eV": 0.115, "nearest_atoms": ["N 0.00 0.00 0.00", "O -0.61 1.13 -0.77", "Si -1.22 -0.40 1.20", "Zr -1.13 -0.64 -1.86", "Zr 2.24 -0.45 -0.35", "O -2.41 -0.56 0.12", "O 1.01 -0.53 -2.25", "O -1.22 0.76 2.33", "Si -0.98 2.70 -0.17", "O 2.25 1.63 -0.74", "O 2.27 0.76 1.61", "O -1.02 -1.67 2.19"], "next_state_found": {"method": "HSE06", "higher_by_eV": {"HSE06": 0.15}, "net_spin_μB": 2, "structure": "One N lies 0.30 Å from a 3-fold site of O, with 1 Si at 1.77 Å and 2 Zr at 2.24 to 2.72 Å. Its largest moments, in μB, are 1.66 on N."}}, {"method": "HSE06", "charge": 0, "stable_for_fermi_levels_eV": [1.46, 2.47], "net_spin_μB": 1, "structure": "One N lies on a 3-fold site of O, with 1 Si at 1.72 Å and 2 Zr at 2.19 to 2.28 Å. Its largest moments, in μB, are 0.86 on N.", "energy_eV": {"HSE06": 186.195}, "of_which_Kumagai_Oba_correction_eV": 0, "nearest_atoms": ["N 0.00 0.00 0.00", "Si -1.30 0.00 1.12", "Zr 2.14 0.00 -0.44", "Zr -1.23 0.00 -1.93", "O -2.50 0.00 0.02", "O 0.89 0.00 -2.36", "O -1.28 1.22 2.18", "O -1.28 -1.22 2.18", "O -1.22 2.08 -1.48", "O -1.22 -2.09 -1.48", "O 2.11 1.22 1.50", "O 2.11 -1.22 1.50"]}, {"method": "HSE06", "charge": -1, "stable_for_fermi_levels_eV": [2.47, 6.45], "net_spin_μB": 0, "structure": "One N lies on a 3-fold site of O, with 1 Si at 1.65 Å and 2 Zr at 2.03 to 2.14 Å.", "energy_eV": {"HSE06": 188.669}, "of_which_Kumagai_Oba_correction_eV": 0.125, "nearest_atoms": ["N 0.00 0.00 0.00", "Si 0.00 1.21 -1.12", "Zr 0.00 -1.99 0.38", "Zr 0.00 1.17 1.79", "O 0.00 2.49 -0.10", "O 0.00 -0.88 2.35", "O -1.21 1.26 -2.24", "O 1.21 1.26 -2.24", "O 2.13 1.26 1.47", "O -2.13 1.26 1.47", "O 1.23 -2.11 -1.57", "O -1.23 -2.11 -1.57"]}], "search": {"charges_tried": [-3, -2, -1, 0, 1, 2, 3, 4, 5, 6, 7], "r2SCAN_relaxations_in_the_small_cell": 656, "r2SCAN_relaxations_in_the_main_cell": 58, "HSE06_relaxations": 30}, "host_crystal": {"lattice": "relaxed in r²SCAN", "primitive_cell_Å": ["3.3118 3.3118 2.9941", "-3.3118 -3.3118 2.9941", "3.3118 -3.3118 -2.9941"], "atoms_Å": ["Zr 0.0000 -1.6559 0.7485", "Zr 3.3118 -1.6559 2.2456", "Si 3.3118 -1.6559 -0.7485", "Si 0.0000 -1.6559 3.7426", "O 3.3118 -2.8747 -1.8211", "O 0.0000 -0.4371 4.8152", "O 1.2188 -1.6559 2.6700", "O 2.0930 -1.6559 0.3241", "O 0.0000 -3.7489 1.1729", "O 3.3118 0.4371 1.8211", "O -1.2188 -1.6559 2.6700", "O 4.5306 -1.6559 0.3241"], "static_permittivity_in_r2SCAN_xx_yy_zz": [12.6, 12.6, 11.9], "supercells": {"small": {"atoms": 96, "nearest_image_Å": 11.1}, "main": {"atoms": 180, "nearest_image_Å": 13.8, "matrix": [[-3, -2, -2], [2, 0, -1], [0, -1, 2]], "k_point": [0.23, -0.23, -0.25]}, "large": {"atoms": 360, "nearest_image_Å": 16}}}, "notes_on_the_results": {"notes_with_values_in_HSE06_unless_they_name_another_method": ["N_O(+5) is metastable: in r²SCAN the same atoms are 1.26 eV lower as another defect, which isn't counted and wasn't itself searched. There: One N lies 0.60 Å from a 4-fold site of Si, with 2 O at 1.26 to 1.27 Å and 1 Zr at 2.84 Å. One Si lies between the sites, with 4 O at 1.59 to 1.68 Å. A 3-fold site of O is empty, 1.59 Å from the N and 3.21 Å from the Si. Those two atoms are 3.16 Å apart. Of the host's other atoms, these have drawn together: Si–O from 3.31 to 1.70 Å. Of the host's other atoms, these have drawn apart: Si–O from 1.62 to 2.77 Å and O–Zr from 2.28 to 3.14 Å.", "N_O(+5) has a charge correction of 2.9 eV, so its energy is less sure.", "N_O(+5) fits a point charge poorly, so its correction may be off by 0.2 eV, by a rough estimate.", "N_O(+3) has a state in which atoms of the host have joined or left their sites, which isn't counted, whether the host or a guest holds the further holes. It would lie under the less positive charges for a Fermi level below 1.52 eV.", "N_O(+4) has a state in which atoms of the host have joined or left their sites, which isn't counted, whether the host or a guest holds the further holes. It would lie under the less positive charges for a Fermi level below 1.59 eV. The state that is given lies 1.59 eV above it.", "N_O(+5) has a state in which atoms of the host have joined or left their sites, which isn't counted, whether the host or a guest holds the further holes. It would lie under the less positive charges for a Fermi level below 1.37 eV. The state that is given lies 1.36 eV above it.", "In HSE06 the host traps an electron by itself, 0.09 eV from the band's edge, so a further one that a defect holds no more than 0.05 eV deeper isn't counted."]}, "run_times": ["search of many r²SCAN relaxations, four at a time, in the small cell, 11 runs (96 atoms): 1,001 to 3,288 s each on 16 vCPUs (AMD EPYC).", "r²SCAN relaxation, in the main cell, 59 runs: 53 to 460 s each on 8 vCPUs (AMD EPYC).", "HSE06 band edges, in the primitive cell (12 atoms): 13 s on 32 vCPUs (AMD EPYC).", "r²SCAN band edges, in the primitive cell, 2 runs (12 atoms): 6 to 14 s each on 32 vCPUs (AMD EPYC).", "HSE06 relaxation, in the main cell, 31 runs: 6 to 28 s each on one H100.", "r²SCAN relaxation, in the large cell, 8 runs: 5 to 13 s each on one H100.", "PBE0 relaxation, in the main cell, 8 runs: 6 to 10 s each on one H100.", "PBE0 band edges, in the primitive cell (12 atoms): 22 s on 32 vCPUs (AMD EPYC)."]}